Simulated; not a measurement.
{"formula": "Mg6PdBi2", "space_group": "P-62m", "property": "Bader charges", "method": {"name": "r²SCAN, with Bader's analysis of the density", "program": "our DFT code", "known_error": "In our tests on over 100 crystals, our DFT code's and VASP's mean charges of an element differed by 0.01 e in the median, and by about 0.3 e at most, in perchlorates, where our DFT code's match a calculation with all the electrons."}, "notes": ["A Bader charge is not an oxidation state: in a salt it's usually smaller, and in an alloy it also counts how the atoms share the space.", "Our own script averages the atoms' charges, and gives any maximum of the density on a bond between two like atoms of a non-metal or metalloid to those atoms.", "Electrons between the atoms, as in an electride, count as an atom's unless the density has a maximum there.", "The values leave out spin–orbit coupling."], "values": {"mean_charges_e": {"Mg": 1.47, "Pd": -4.23, "Bi": -2.29}, "mean_basin_volumes_Å3": {"Mg": 8.1, "Pd": 53.0, "Bi": 52.8}}, "structure": {"cell": {"a": 7.677, "c": 4.06}, "sites": [["Mg", "3f", 0.3623, 0, 0], ["Mg", "3g", 0.7655, 0, 0.5], ["Pd", "1a", 0, 0, 0], ["Bi", "2d", "1/3", "2/3", 0.5]], "relaxed_in": "r²SCAN", "starting_structure": "a calculated one from the Alexandria database"}, "ground_state": {"method": "r²SCAN", "program": "our DFT code", "energy_above_hull_meV_per_atom": 32, "magnetic_order": "none"}, "run_times": {"this_property": ["Our DFT code, r²SCAN single point with Bader charges (9 atoms, 588 k-points): 30 s on 4 vCPUs (AMD EPYC)."]}}